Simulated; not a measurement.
{"formula": "Rh2FeSn", "space_group": "I4/mmm", "property": "relaxed structure and ground state", "method": {"name": "r²SCANh", "program": "dft", "in_general": "The crystal is relaxed with density functional theory in a plane-wave PAW code, using r²SCANh, a hybrid of r²SCAN with a tenth of exact exchange, with spin. DFT starts from a learned potential's guess (PET-MAD or PET-OMat) where that lies near the starting structure, and from the starting structure too where the guess goes far. A few collinear magnetic orders are tried wherever a moment survives, and the relaxation keeps the starting symmetry unless such an order lowers it. All this is at 0 K, for perfectly ordered crystals, without zero-point energy, spin–orbit coupling, a Hubbard U or long-range dispersion forces. Here r²SCAN relaxes each crystal first and searches its magnetic orders. r²SCANh then relaxes it again on a coarser k-mesh, and its energy is corrected to the usual mesh by the change that r²SCAN shows between the two. That leaves an error of about 2 meV per atom in an insulator, and up to 20 in a metal. Where both functionals give a crystal no moments and a gap of over 0.15 eV, and r²SCAN shows that the coarser mesh displaces its structure, that is corrected in the same way.", "caveats": ["In a magnetic alloy or element, r²SCANh has several states of the d orbitals, and one of lower symmetry may lie below this one. In our tests in HSE06 one did in four of eight such metals, by 0.04 to 0.21 eV per atom. Opposed spins can themselves lower the symmetry and reach such a state, so the difference between the two orders may be off by as much."]}, "notes": ["In a magnetic alloy or element, r²SCANh has several states of the d orbitals, and one of lower symmetry may lie below this one. In our tests in HSE06 one did in four of eight such metals, by 0.04 to 0.21 eV per atom. Opposed spins can themselves lower the symmetry and reach such a state, so the difference between the two orders may be off by as much.", "r²SCANh began from r²SCAN's result, and ran on a coarser k-mesh. Its energy is corrected to the usual mesh by the change that r²SCAN shows between the two, which in a metal leaves it uncertain by 5 to 20 meV per atom."], "structure": {"cell": {"a": 4.145, "c": 6.915}, "sites": [["Rh", "4d", 0, 0.5, 0.25], ["Fe", "2a", 0, 0, 0], ["Sn", "2b", 0, 0, 0.5]], "relaxed_in": "r²SCANh", "starting_structure": "a calculated one from the Materials Project", "before_relaxation": {"space_group": "I4/mmm", "cell": {"a": 4.131, "c": 7.022}, "sites": [["Rh", "4d", 0, 0.5, 0.25], ["Fe", "2a", 0, 0, 0], ["Sn", "2b", 0, 0, 0.5]]}}, "values": {"volume_Å3_per_atom": 14.85, "density_g_per_cm3": 10.64, "formation_energy_eV_per_atom": -0.526, "band_gap_eV": 0.0, "magnetic_order": "ferromagnetic", "net_spin_moment_μB_per_formula_unit": 4.25, "largest_atomic_spin_moment_μB": 3.54}, "notes_on_the_results": {"notes": ["Relaxed Rh₂FeSn: space group I4/mmm, 4 atoms in the primitive cell, 14.85 Å³ per atom, 10.64 g/cm³", "Neighbours: Rh has 4 Fe at 2.70 Å, 4 Sn at 2.70 Å and 4 Rh at 2.93 Å [cuboctahedron]. Fe has 8 Rh at 2.70 Å and 4 Sn at 2.93 Å [cuboctahedron]. Sn has 8 Rh at 2.70 Å and 4 Fe at 2.93 Å [cuboctahedron].", "Formation energy: −0.526 eV per atom, from fcc Rh (space group Fm-3m), ferromagnetic bcc Fe (space group Im-3m) and grey Sn (space group Fd-3m).", "Magnetism: ferromagnetic, with a net moment of 4.25 μB per formula unit (μ₀M = 0.834 T). The moments within atomic spheres, whose radii are about 0.4 of each atom's shortest bond and so grow with it, are Rh 0.44, Fe 3.54 μB. r²SCAN searched the magnetic orders from ten collinear starts, and its best with opposed spins was then relaxed in r²SCANh too. In r²SCANh that lies 174 meV per Fe above parallel spins, give or take 80 on these k-meshes. In r²SCAN itself, the best order with opposed spins lies 127 meV per Fe above parallel spins.", "r²SCAN had relaxed the crystal to 14.93 Å³ per atom.", "Band gap (r²SCANh): none, so it is a metal."]}, "run_times": {"this_calculation": ["r²SCAN single point, 13 runs: from 4 s (4 atoms, 144 k-points, spin-polarised) to 25 s (4 atoms, 3,888 k-points, spin-polarised) on 4 vCPUs, summing to 3.4 min.", "r²SCAN single point, 6 runs (spin-polarised): from 6 s (16 atoms, 144 k-points, light settings) to 17 s (16 atoms, 392 k-points) on 16 vCPUs, summing to 67 s.", "r²SCAN relaxation, 2 runs (4 atoms, spin-polarised): 17 s (600 k-points, 5 steps) and 52 s (3,456 k-points, 4 steps) on 4 vCPUs (Intel Xeon Platinum 8488C).", "r²SCAN relaxation, 4 runs (spin-polarised): from 8 s (8 atoms, 320 k-points, 5 steps) to 20 s (16 atoms, 243 k-points, 4 steps) on 16 vCPUs, summing to 62 s.", "r²SCAN single point (4 atoms, 600 k-points, spin-polarised, light settings): 20 s on 4 vCPUs (Intel Xeon).", "r²SCANh single point, 4 runs (spin-polarised): from 49 s (4 atoms, 432 k-points) to 11 min (8 atoms, 216 k-points) on 16 vCPUs, summing to 16 min.", "r²SCANh relaxation, 2 runs (spin-polarised): 4.1 min (4 atoms, 432 k-points, 5 steps) and 15 min (8 atoms, 216 k-points, 4 steps) on 16 vCPUs.", "Together these used 10 vCPU-hours."]}}